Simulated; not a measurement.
{"formula": "FeVSbO6", "space_group": "P4_2nm", "property": "lattice thermal conductivity", "of": {"temperature_K": 300}, "method": {"name": "the phonons' Boltzmann equation with three-phonon, four-phonon and isotope scattering but none by spins, and wave-like tunnelling between branches, on forces from r²SCAN+U", "program": "The DFT code, phono3py 4.13 and FourPhonon 1.3, with our own scripts for the force constants", "known_error": "In our test of r²SCAN near 300 K on 44 crystals that are bonded in three dimensions, it lay typically 13% above single crystals' measured values and 50% above polycrystals', and one in ten was off by a factor of 2. None of those was a metal or a magnet, or held hydrogen."}, "notes": ["The conductivity is a mean over directions, for the perfect lattice as it is at 0 K, whether or not that survives to this temperature.", "The force constants were fitted to the forces in 40 randomly displaced supercells, with Born charges found by perturbation theory with PBEsol+U, on the crystal as relaxed in that, with a U of 3.5 eV on Fe and 2.4 eV on V.", "The forces are those of the antiferromagnetic state that was calculated, at 0 K. Heat that the spins carry is left out, and so is their scattering of phonons. That scattering would lower the lattice's part, above all where the spins are disordered. In our test at 300 K, MnF₂, MnO and MnTe, and NiO and Fe₂O₃ with a U, came out at 0.7 to 1.4 times their measured conductivities, but Cr₂O₃ at 3.4 times.", "The strongest bonds set the cubic forces' share, which says little of a loosely held atom.", "The carriers' medians are weighted by the heat that each mode carries, and that of the free path needn't be the product of the other two. These medians follow whichever modes still carry the heat, so more scattering can raise them.", "Branches are counted from the lowest at each wavevector.", "The phonons' mesh has 405 wavevectors, and a listed mode's share of the heat is that of all its equivalent wavevectors together. The modes nearest Γ also stand for the longer waves that the mesh misses, so their shares, and those of the lowest frequencies, depend on the mesh.", "Tunnelling between branches is in the conductivity, and is left out of the shares of the heat and of the medians.", "The crystal is taken as perfectly ordered, and any mixing of its elements on one kind of site, as in a solid solution, would usually lower the conductivity, and greatly if their masses differ widely.", "The heat capacity and the diffusivity too are the vibrations' alone.", "Wavevectors q are in the reciprocal axes of the conventional cell.", "The values leave out spin–orbit coupling.", "The remaining notes are on the crystal's structure and ground state.", "In our tests on oxides, the gap in r²SCAN with a U missed measured ones by 0.5 eV on average, and was about as often too wide as too narrow.", "r²SCAN+U can choose the wrong magnetic order, or give one to a crystal that really has none."], "structure": {"cell": {"a": 4.574, "c": 9.153}, "sites": [["Fe", "2a", 0, 0, 0], ["V", "2a", 0, 0, 0.3317], ["Sb", "2a", 0, 0, 0.6643], ["O", "4c", 0.1916, 0.1916, 0.4941], ["O", "4c", 0.1951, 0.1951, 0.1679], ["O", "4c", 0.2044, 0.2044, 0.8276]], "relaxed_in": "r²SCAN+U (U = 2.5 eV on Fe and 1 eV on V)", "starting_structure": "a calculated one from the Materials Project"}, "values": {"conductivity_W_per_m_K": 14, "conductivity_by_axis_W_per_m_K": {"a": 13, "b": 13, "c": 15}, "isotopically_pure_conductivity_W_per_m_K": 14, "conductivity_in_100_nm_grains_W_per_m_K": 8.5, "conductivity_by_axis_within_one_100_nm_grain_W_per_m_K": {"a": 8.4, "b": 8.4, "c": 8.7}, "frequency_below_which_heat_is_carried_in_100_nm_grains_cm-1": {"50%": 117, "90%": 285}, "percent_of_heat_by_the_lowest_three_branches_in_100_nm_grains": 55, "lattice_thermal_diffusivity_mm2_per_s": 4.8, "isochoric_heat_capacity_MJ_per_m3_K": 2.85, "heat_carriers": {"median_free_path_nm": 51, "median_speed_km_per_s": 4.0, "median_lifetime_ps": 9.0, "percent_of_heat_capacity_that_carries_half_the_heat": 0.89}, "frequency_below_which_heat_is_carried_cm-1": {"50%": 88, "90%": 243}, "percent_of_heat_by_frequency_cm-1": {"0 to 50": 20, "50 to 100": 37, "100 to 150": 23, "150 to 200": 6, "200 to 250": 5, "250 to 300": 4, "300 to 350": 3, "over 350": 3}, "percent_of_heat_by_branch": {"1": 30, "2": 19, "3": 20, "4": 6, "5": 6, "6": 1, "7 to 54": 18}, "modes_that_carry_the_most_heat": [{"branch": 1, "at": "q = (1/9, 0, 0)", "equivalent_wavevectors": 4, "frequency_cm-1": 37, "speed_km_per_s": 4.4, "lifetime_ps": 100, "percent_of_heat": 6.2}, {"branch": 3, "at": "q = (1/9, 0, 1/5)", "equivalent_wavevectors": 8, "frequency_cm-1": 88, "speed_km_per_s": 7.9, "lifetime_ps": 16, "percent_of_heat": 5.0}, {"branch": 3, "at": "q = (0, 0, 1/5)", "equivalent_wavevectors": 2, "frequency_cm-1": 63, "speed_km_per_s": 8.5, "lifetime_ps": 45, "percent_of_heat": 4.4}, {"branch": 3, "at": "q = (1/9, 0, 0)", "equivalent_wavevectors": 4, "frequency_cm-1": 58, "speed_km_per_s": 7.0, "lifetime_ps": 25, "percent_of_heat": 3.9}, {"branch": 1, "at": "q = (1/9, 0, 1/5)", "equivalent_wavevectors": 8, "frequency_cm-1": 44, "speed_km_per_s": 3.9, "lifetime_ps": 42, "percent_of_heat": 3.3}, {"branch": 2, "at": "q = (0, 0, 1/5)", "equivalent_wavevectors": 2, "frequency_cm-1": 33, "speed_km_per_s": 4.4, "lifetime_ps": 100, "percent_of_heat": 2.8}, {"branch": 1, "at": "q = (0, 0, 1/5)", "equivalent_wavevectors": 2, "frequency_cm-1": 33, "speed_km_per_s": 4.4, "lifetime_ps": 100, "percent_of_heat": 2.8}, {"branch": 1, "at": "q = (1/9, 1/9, 1/5)", "equivalent_wavevectors": 8, "frequency_cm-1": 47, "speed_km_per_s": 3.4, "lifetime_ps": 38, "percent_of_heat": 2.1}], "heat_capacity_weighted_anharmonic_linewidth_percent_of_frequency": 1.5, "cubic_forces_at_classical_thermal_displacements_percent_of_harmonic": 14, "four_phonon_percent_of_heat_carrying_phonons_scattering": 4, "tunnelling_percent_of_conductivity": 4}, "ground_state": {"method": "r²SCAN+U", "program": "dft", "energy_above_hull_meV_per_atom": 0, "magnetic_order": "antiferromagnetic"}, "notes_on_the_results": {"notes": ["The conductivity would be 4% higher without four-phonon scattering, and 1% higher in the relaxation-time approximation.", "Our own correction for the longest sound waves, which phono3py's mesh samples poorly, gives 15% of the conductivity.", "The grains' walls are taken to scatter every phonon. The conductivity in grains includes 0.62 W/(m K) of tunnelling, which was calculated again with the walls' scattering added to the modes' widths. The values by axis within one grain include tunnelling.", "Tunnelling isn't calculated again for the mean values without four-phonon scattering and with one isotope of each element, but is held at 0.62 W/(m K).", "By the fitted force constants, the lowest optical mode at Γ is 120 cm⁻¹, moving the atoms mostly perpendicular to c, with 69% of its kinetic energy on Sb, 12% on V and 10% on Fe; and the lowest mode of the waves that double the cell, at Z, is 76 cm⁻¹, moving the atoms mostly perpendicular to c, with 44% of its kinetic energy on Sb, 20% on Fe, 19% on V and 17% on O. A mode can be low because its atoms are heavy, so these shares needn't show which atom is held most loosely.", "A separate calculation of its harmonic spectrum, by frozen waves, found no imaginary mode at its own wavevectors."]}, "run_times": {"this_property": ["Drawing of randomly displaced supercells: 3 s on 4 vCPUs (AMD EPYC).", "r²SCAN+U single point, 44 runs (spin-polarised): from 54 s (108 atoms, 6 k-points) to 6.8 min (180 atoms, 12 k-points) on 16 vCPUs (AMD EPYC), summing to 99 min.", "PBEsol+U single point, 2 runs (36 atoms, 32 k-points, spin-polarised): 22 to 23 s each on 4 vCPUs (AMD EPYC).", "PBEsol+U single point (36 atoms, 100 k-points, spin-polarised): 17 s on 16 vCPUs (AMD EPYC).", "PBEsol+U search for the lowest filling of the orbitals (36 atoms, 9 k-points, spin-polarised, light settings): 35 s on 4 vCPUs (AMD EPYC).", "PBEsol+U relaxation (36 atoms, 32 k-points, spin-polarised, 6 steps): 24 s on 16 vCPUs (AMD EPYC).", "PBEsol+U single point with band energies, 3 runs (36 atoms, 100 k-points, spin-polarised): from 31 s (bands at 14 k-points) to 40 s (bands at 39 k-points) on 16 vCPUs (AMD EPYC), summing to 1.8 min.", "PBEsol+U DFPT permittivity and Born charges with their ground state (36 atoms, 36 k-points, further k-points of its own for the field's response, spin-polarised): 59 s on 16 vCPUs (AMD EPYC).", "phono3py and FourPhonon, phonon Boltzmann transport with three-phonon scattering and randomly sampled four-phonon processes, after a fit of force constants to given forces (18 atoms, 405 three-phonon q-points): 3.4 min on 16 vCPUs (AMD EPYC).", "Together these used 28 vCPU-hours."]}}